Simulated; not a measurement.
{"material": "amorphous SiO₂/largely crystalline HfO₂ with an oxide layer of 75% P and 25% Ga", "family": "dipole layers between amorphous silica and largely crystalline hafnia", "design": {"dopant": "P", "codopant": "Ga", "share": 25}, "added_cations_1e14_per_cm2": {"Ga": 1.81, "P": 5.44}, "method": "Learned potentials made this structure. NEP89 quenched the two films, and PET-MAD relaxed them, and then, with every mass set to 25 u, melted the middle of the stack at 5000 K, held it at 3200 K for 4.5 ps, cooled it to 1400 K in 9 ps and then to 100 K, and relaxed it. r²SCAN at 500 eV (PAW, Γ point, dipole correction) then relaxed it for up to 12 steps, towards 0.12 eV/Å. Atoms tagged 0 stayed where the potentials put them, and those tagged 2 moved as one body. The undoped stacks' and crystalline oxides' values were calculated beforehand in the DFT code, with the same PAW files. A threshold shift is the vacuum step of a blank, which is the same stack with a layer of HfO₂, less this stack's. In trials with P alone, no chain of bonds joined the silica to the hafnia in 3 of 16 cells. The shift of such a cell is that of two separate faces with the oxide between them, and not of a bonded gate stack.", "check_against_measurements": "This method missed its check: for six elements, differences between mean shifts were 0.32 V off, where 0.25 was allowed and predicting no change gives 0.44. That supports a large change's direction, and not its size. The other quantities are unchecked. No measured shift was compared for Ga. No measured shift was compared for P.", "limits": "There is no silicon channel, gate metal or fixed charge, and the layer was put at the interface by hand. The potentials have no explicit long-range electrostatics. PET-MAD's energies favour large dipoles more than r²SCAN's do, so it probably exaggerates differences between layers. The slab's free faces can set its gap. The melt's height is fixed by an assumed volume for each oxide, which the added thickness mostly repeats.", "note": "This is one small glass. Its step scatters from glass to glass by 0.6 to 1.2 V, depending on the layer, so only the mean of many is a prediction. A state's shares are as the DFT code divides it among the atoms, and another division would give other shares.", "zero_of_the_shifts": "The blank only adds HfO₂ to HfO₂, which should shift nothing, yet its vacuum step lies 0.26 ± 0.05 V from that of the stack with no layer, for an unknown cause. So the zero of these shifts is unsure by about that much, and those from the blank were mostly more negative than the measured ones.", "threshold_shift_of_all_cells_V": {"mean": -0.287, "standard_error": 0.1, "cells": 124, "mean_from_the_stack_with_no_layer": -0.021}, "r2SCAN": {"vacuum_step_hafnia_less_silica_eV": -1.125, "slab_gap_eV": 4.179, "highest_filled_state_shares": {"O": 0.94, "Si": 0.01, "Hf": 0.0, "P": 0.05, "Ga": 0.0}, "lowest_empty_state_shares": {"O": 0.45, "Si": 0.0, "Hf": 0.4, "P": 0.03, "Ga": 0.11}, "threshold_shift_V": 0.209, "largest_force_left_eV_per_angstrom": 0.074, "dopants": {"Ga": {"effective_coordination_number": 4.3, "oxygen_bond_angstrom": 1.908, "share_of_its_oxygens_on_Si": 0.0, "share_of_its_oxygens_on_Hf": 0.44}, "P": {"effective_coordination_number": 3.91, "oxygen_bond_angstrom": 1.541, "share_of_its_oxygens_on_Si": 0.22, "share_of_its_oxygens_on_Hf": 0.48}}, "Si_O_Si_bridges": 45, "oxygens_on_one_Si": 6, "O_O_bonds": 0}, "structure_from_the_learned_potentials": {"cell_angstrom": [10.5, 10.5, 30.0], "elements": "O O O O O O O O O O Si O O Si O Si O Si Si Si O O Si O Si Si O O O O O O O O O Si Si Si Si O O O O Si Si Si Si O O O O O O Si O Si Si Si O Si Si O O O Si O O O O O O O O O Hf O O Hf O O O O Hf Hf O Hf Hf O O O O O O O Hf Hf Hf O O O Hf O O O O Hf O O O O O Hf Hf O O O O Hf O O O Hf Hf O O Hf Hf O O O Hf O Hf O O Hf Hf O Hf O Hf O O O O O P O O O O O O P O Ga O P P O O O O P O O O O P Ga", "tags": "11111101011001100110110011000111111010000000110010101101010001010100000021221212222211112112111112211221111222121222221121212211222221111121221111111111111111111111111111", "positions_angstrom": [[9.886, 3.86, 12.6], [7.746, 9.268, 12.148], [9.835, 10.021, 10.914], [1.545, 0.334, 9.592], [9.663, 6.004, 11.179], [1.708, 1.14, 17.58], [4.453, 9.65, 6.813], [1.269, 2.266, 13.283], [8.537, 1.467, 6.365], [7.959, 7.635, 10.044], [3.308, 5.312, 12.096], [7.376, 3.233, 5.052], [0.946, 4.693, 7.054], [2.822, 2.303, 12.764], [9.238, 1.18, 12.835], [6.876, 3.673, 8.975], [5.668, 2.308, 6.577], [9.139, 10.089, 12.359], [1.611, 1.852, 10.14], [7.638, 4.477, 6.093], [7.515, 4.841, 9.962], [6.923, 2.146, 9.545], [7.037, 1.801, 5.837], [3.736, 7.984, 8.872], [10.349, 2.325, 12.469], [0.012, 10.29, 9.505], [4.227, 7.091, 6.466], [0.634, 2.072, 6.645], [2.06, 8.692, 6.947], [0.718, 7.895, 15.295], [6.622, 6.649, 17.097], [3.954, 5.841, 10.664], [10.006, 9.287, 13.461], [0.22, 2.11, 10.921], [10.41, 6.037, 13.788], [10.15, 5.696, 7.077], [0.187, 6.365, 15.332], [1.544, 3.213, 7.383], [5.978, 0.838, 9.224], [6.539, 0.26, 5.46], [0.088, 8.867, 8.779], [5.784, 6.479, 8.442], [7.687, 3.846, 7.591], [4.573, 2.698, 7.703], [6.91, 8.757, 10.82], [4.759, 6.973, 9.7], [0.469, 8.68, 7.197], [9.09, 5.178, 5.952], [5.597, 7.787, 10.829], [5.279, 3.87, 8.617], [6.219, 10.234, 10.417], [10.352, 9.984, 6.421], [3.522, 3.796, 12.693], [0.751, 9.282, 14.466], [9.738, 0.863, 8.552], [0.052, 5.331, 12.35], [5.798, 6.813, 6.835], [8.62, 6.105, 9.915], [4.536, 1.378, 8.659], [9.944, 0.983, 6.951], [3.575, 8.362, 7.283], [7.89, 8.627, 16.003], [6.461, 5.6, 6.006], [2.846, 1.915, 11.178], [6.073, 9.755, 6.676], [3.557, 1.249, 13.763], [9.519, 5.755, 8.571], [6.605, 8.215, 6.524], [3.15, 3.108, 7.042], [6.627, 10.364, 8.092], [1.504, 2.949, 8.971], [10.481, 7.232, 6.68], [4.559, 1.43, 23.131], [2.716, 8.078, 20.819], [1.057, 8.151, 24.52], [1.054, 9.405, 22.937], [8.02, 0.412, 19.375], [6.306, 5.566, 23.42], [7.684, 8.48, 18.788], [1.059, 6.679, 23.133], [6.305, 4.192, 24.89], [8.053, 9.407, 22.938], [9.806, 5.568, 23.42], [4.558, 2.899, 24.522], [3.631, 7.306, 15.455], [0.916, 4.258, 20.777], [9.999, 1.352, 19.576], [9.8, 5.333, 21.323], [8.056, 6.682, 23.13], [8.071, 5.287, 19.104], [1.407, 2.474, 20.108], [1.06, 4.153, 22.94], [6.329, 8.049, 20.899], [6.26, 0.062, 21.303], [3.608, 8.414, 17.174], [0.945, 8.967, 20.957], [2.754, 1.103, 19.505], [2.808, 1.752, 24.948], [2.806, 4.192, 24.899], [9.713, 0.096, 21.336], [8.057, 4.192, 20.865], [9.802, 1.753, 24.948], [2.808, 7.003, 24.948], [6.304, 5.472, 21.184], [4.532, 0.001, 19.177], [6.419, 6.834, 19.227], [2.888, 4.153, 17.526], [6.306, 9.443, 24.896], [8.057, 1.435, 23.122], [4.557, 6.681, 23.129], [3.013, 0.169, 21.294], [9.804, 0.317, 23.421], [4.697, 4.228, 20.723], [6.305, 7.0, 24.947], [9.806, 7.003, 24.946], [4.562, 9.406, 22.935], [4.554, 4.154, 22.939], [2.806, 0.317, 23.42], [5.178, 5.056, 18.862], [6.401, 2.919, 21.046], [1.056, 1.43, 23.137], [4.464, 9.042, 20.741], [4.558, 8.151, 24.52], [1.052, 10.439, 19.661], [2.807, 9.444, 24.889], [8.056, 2.901, 24.516], [6.063, 1.358, 19.822], [4.688, 7.898, 18.896], [8.056, 4.159, 22.934], [6.311, 1.75, 24.945], [8.056, 8.151, 24.521], [9.805, 4.194, 24.892], [6.309, 0.314, 23.42], [1.708, 9.158, 17.506], [9.814, 2.781, 18.168], [9.101, 4.492, 17.596], [8.099, 9.245, 20.748], [7.058, 2.672, 18.558], [1.056, 2.902, 24.525], [4.248, 2.512, 19.761], [2.807, 5.564, 23.425], [9.801, 9.444, 24.893], [9.733, 8.075, 20.686], [5.53, 8.839, 16.574], [1.675, 5.452, 12.003], [0.616, 10.468, 15.597], [6.588, 7.841, 16.136], [0.767, 5.07, 18.52], [2.628, 6.652, 17.821], [4.639, 9.479, 13.504], [6.048, 7.154, 14.741], [9.474, 5.964, 16.286], [9.959, 10.404, 17.722], [4.616, 6.412, 14.738], [5.448, 2.708, 16.711], [8.088, 9.867, 17.555], [3.429, 10.075, 15.719], [1.928, 5.35, 17.509], [6.932, 2.394, 17.036], [9.519, 2.86, 20.83], [2.794, 4.957, 21.136], [7.269, 0.929, 16.738], [2.111, 9.639, 13.65], [0.918, 10.418, 17.124], [1.391, 5.421, 16.024], [7.825, 3.452, 16.361], [4.77, 5.084, 15.462], [4.136, 6.211, 13.275], [3.554, 10.179, 14.191], [4.71, 4.344, 17.203]]}, "structure_after_r2SCAN": {"cell_angstrom": [10.5, 10.5, 30.0], "elements": "O O O O O O O O O O Si O O Si O Si O Si Si Si O O Si O Si Si O O O O O O O O O Si Si Si Si O O O O Si Si Si Si O O O O O O Si O Si Si Si O Si Si O O O Si O O O O O O O O O Hf O O Hf O O O O Hf Hf O Hf Hf O O O O O O O Hf Hf Hf O O O Hf O O O O Hf O O O O O Hf Hf O O O O Hf O O O Hf Hf O O Hf Hf O O O Hf O Hf O O Hf Hf O Hf O Hf O O O O O P O O O O O O P O Ga O P P O O O O P O O O O P Ga", "tags": "11111101011001100110110011000111111010000000110010101101010001010100000021221212222211112112111112211221111222121222221121212211222221111121221111111111111111111111111111", "positions_angstrom": [[9.77, 3.992, 12.597], [7.627, 9.304, 12.141], [9.632, 10.093, 10.835], [1.476, 0.349, 9.729], [9.573, 6.105, 11.128], [1.381, 1.657, 17.21], [4.453, 9.65, 6.813], [1.151, 2.417, 13.25], [8.537, 1.467, 6.365], [7.894, 7.682, 9.976], [3.182, 5.444, 12.017], [7.376, 3.233, 5.052], [0.946, 4.693, 7.054], [2.701, 2.509, 12.739], [9.112, 1.284, 12.776], [6.876, 3.673, 8.975], [5.668, 2.308, 6.577], [8.985, 10.193, 12.293], [1.519, 1.902, 10.172], [7.638, 4.477, 6.093], [7.487, 4.864, 9.944], [6.93, 2.143, 9.542], [7.037, 1.801, 5.837], [3.736, 7.984, 8.872], [10.223, 2.45, 12.444], [-0.032, 10.284, 9.511], [4.227, 7.091, 6.466], [0.634, 2.072, 6.645], [2.06, 8.692, 6.947], [0.552, 8.163, 15.232], [6.45, 7.078, 16.873], [3.884, 5.848, 10.583], [9.898, 9.377, 13.325], [0.115, 2.229, 10.901], [10.332, 6.279, 13.652], [10.15, 5.696, 7.077], [-0.067, 6.659, 15.197], [1.544, 3.213, 7.383], [5.978, 0.838, 9.224], [6.539, 0.26, 5.46], [0.088, 8.867, 8.779], [5.784, 6.479, 8.442], [7.687, 3.846, 7.591], [4.573, 2.698, 7.703], [6.846, 8.76, 10.799], [4.741, 6.967, 9.682], [0.469, 8.68, 7.197], [9.09, 5.178, 5.952], [5.559, 7.761, 10.838], [5.279, 3.87, 8.617], [6.142, 10.22, 10.396], [10.352, 9.984, 6.421], [3.42, 3.979, 12.701], [0.616, 9.507, 14.334], [9.738, 0.863, 8.552], [-0.047, 5.446, 12.291], [5.798, 6.813, 6.835], [8.561, 6.148, 9.863], [4.536, 1.378, 8.659], [9.944, 0.983, 6.951], [3.575, 8.362, 7.283], [7.582, 9.095, 15.708], [6.461, 5.6, 6.006], [2.758, 2.077, 11.176], [6.073, 9.755, 6.676], [3.477, 1.47, 13.694], [9.519, 5.755, 8.571], [6.605, 8.215, 6.524], [3.15, 3.108, 7.042], [6.627, 10.364, 8.092], [1.504, 2.949, 8.971], [10.481, 7.232, 6.68], [4.195, 2.192, 22.825], [2.37, 8.81, 20.552], [0.693, 8.913, 24.215], [0.69, 10.167, 22.632], [7.67, 1.101, 19.02], [5.942, 6.328, 23.115], [7.348, 9.114, 18.517], [0.695, 7.441, 22.827], [5.941, 4.954, 24.585], [7.689, 10.169, 22.632], [9.442, 6.33, 23.115], [4.194, 3.661, 24.217], [3.354, 7.684, 15.233], [0.554, 4.938, 20.46], [9.645, 2.063, 19.203], [9.451, 6.055, 21.034], [7.692, 7.444, 22.825], [7.675, 5.891, 18.814], [1.034, 3.145, 19.728], [0.696, 4.916, 22.635], [6.012, 8.779, 20.636], [5.903, 0.817, 20.991], [3.273, 8.82, 16.981], [0.611, 9.718, 20.657], [2.403, 1.789, 19.153], [2.444, 2.514, 24.642], [2.442, 4.955, 24.593], [9.345, 0.878, 21.011], [7.74, 4.931, 20.586], [9.438, 2.515, 24.642], [2.444, 7.765, 24.643], [5.93, 6.198, 20.879], [4.197, 0.66, 18.888], [6.099, 7.463, 19.007], [2.534, 4.535, 17.473], [5.942, 10.205, 24.59], [7.693, 2.197, 22.816], [4.193, 7.444, 22.823], [2.615, 0.897, 20.973], [9.44, 1.079, 23.116], [4.338, 4.894, 20.432], [5.941, 7.762, 24.642], [9.442, 7.765, 24.641], [4.199, 10.168, 22.63], [4.19, 4.916, 22.634], [2.442, 1.079, 23.115], [4.841, 5.65, 18.569], [6.106, 3.629, 20.632], [0.692, 2.192, 22.832], [4.13, 9.753, 20.469], [4.194, 8.913, 24.215], [0.673, 11.15, 19.327], [2.443, 10.206, 24.584], [7.692, 3.663, 24.211], [5.732, 2.046, 19.465], [4.35, 8.479, 18.706], [7.693, 4.921, 22.629], [5.947, 2.512, 24.64], [7.692, 8.913, 24.216], [9.441, 4.956, 24.586], [5.945, 1.076, 23.114], [1.375, 9.648, 17.379], [9.372, 3.479, 17.718], [8.264, 4.918, 17.141], [7.759, 9.977, 20.454], [6.679, 3.324, 18.014], [0.692, 3.665, 24.219], [3.907, 3.167, 19.488], [2.443, 6.327, 23.12], [9.438, 10.206, 24.587], [9.388, 8.829, 20.432], [5.228, 9.177, 16.37], [1.555, 5.522, 11.886], [0.382, 10.77, 15.345], [6.323, 8.252, 15.894], [0.535, 5.689, 18.492], [2.401, 7.054, 17.58], [4.5, 9.697, 13.454], [5.791, 7.498, 14.536], [9.098, 6.316, 15.998], [9.609, 10.979, 17.384], [4.355, 6.777, 14.571], [4.861, 3.033, 16.458], [7.745, 10.398, 17.225], [3.159, 10.397, 15.587], [1.622, 5.768, 17.417], [6.388, 2.809, 16.558], [9.17, 3.595, 20.416], [2.451, 5.615, 20.846], [6.764, 1.34, 16.397], [1.97, 9.871, 13.499], [0.604, 10.886, 16.883], [1.049, 5.715, 15.964], [7.188, 3.812, 15.718], [4.503, 5.472, 15.333], [3.909, 6.485, 13.117], [3.393, 10.419, 14.071], [4.315, 4.746, 17.04]]}, "run_times": ["melt and quench of 2 cells with the learned potential PET-MAD, 64 runs (170 atoms): 2,056 to 5,456 s each on 4 vCPUs (AMD EPYC, Intel Xeon).", "r²SCAN relaxation, 127 runs (170 atoms): 117 to 1,226 s each on 16 vCPUs (AMD EPYC, Intel Xeon).", "HSE06 single point, 4 runs (170 atoms): 515 to 1,251 s each on 16 vCPUs (AMD EPYC, Intel Xeon)."]}